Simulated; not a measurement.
{"formula": "Cs3MnH6", "space_group": "Fm-3m", "property": "Bader charges", "method": {"name": "r²SCAN, with Bader's analysis of the density", "program": "our DFT code", "known_error": "In our tests on over 100 crystals, our DFT code's and VASP's mean charges of an element differed by 0.01 e in the median, and by about 0.3 e at most, in perchlorates, where our DFT code's match a calculation with all the electrons."}, "notes": ["Sites are numbered by element in the order of the structure's list, and are given only where an element's atoms differ by 0.05 e or more.", "A Bader charge is not an oxidation state: in a salt it's usually smaller, and in an alloy it also counts how the atoms share the space.", "Our own script averages the atoms' charges, and gives any maximum of the density on a bond between two like atoms of a non-metal or metalloid to those atoms.", "Electrons between the atoms, as in an electride, count as an atom's unless the density has a maximum there.", "The remaining notes are on the crystal's structure and ground state.", "r²SCAN can give a metal moments that are too large, or that the real one lacks, and can choose the wrong order."], "structure": {"cell": {"a": 9.29}, "sites": [["Cs", "4a", 0, 0, 0], ["Cs", "8c", 0.25, 0.25, 0.25], ["Mn", "4b", 0.5, 0.5, 0.5], ["H", "24e", 0.3106, 0, 0]], "relaxed_in": "r²SCAN", "starting_structure": "a calculated one from the Alexandria database"}, "values": {"mean_charges_e": {"Cs": 0.76, "Mn": 1.2, "H": -0.58}, "charges_of_unlike_sites_e": {"Cs1": 0.72, "Cs2": 0.78}, "mean_basin_volumes_Å3": {"Cs": 37.6, "Mn": 11.7, "H": 12.6}}, "ground_state": {"method": "r²SCAN", "program": "our DFT code", "energy_above_hull_meV_per_atom": 49, "magnetic_order": "ferromagnetic"}, "run_times": {"this_property": ["Our DFT code, r²SCAN single point with Bader charges (10 atoms, 432 k-points, spin-polarised): 30 s on 4 vCPUs (Intel Xeon)."]}}